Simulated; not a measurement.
{"formula": "Cu2GaAlSe4", "space_group": "I-42m", "property": "point defect", "of": {"defect": "Si on Al's site"}, "method": {"name": "HSE06 supercell at one k-point, with the atoms held where r²SCAN left them after a search in PBEsol, and corrected for its size", "program": "VASP 6.6.1, with our DFT code for the band gap and the permittivities, and pydefect 0.10.1 for the correction"}, "notes": ["Charges from +1 to −1 were calculated, in a supercell of 48 atoms whose images lie 10.4 Å apart. There, at one mean-value k-point, away from Γ, VASP relaxed eleven defect structures with PBEsol, and then, with r²SCAN, the best at each charge that the defect held. A relaxation stops, often at its first step in the second functional, once it is predicted to gain under 4 meV more in the first or 8 meV in the second, and that gain is counted. One that runs out of steps may have up to 50 meV left. The size correction (after Kumagai and Oba) uses a static permittivity of 9.9 to 10.7 by axis.", "Only the nearest neighbours are listed, so longer bonds may be left out.", "A shallow level's depth isn't the hybrid's own, since the model takes its mass and permittivity from the study in r²SCAN.", "The remaining notes are on the crystal's structure and ground state.", "r²SCAN puts Cu's and Ag's filled d levels too high, so such a compound's gap is typically 0.6 to 1.1 eV too narrow, and can close."], "structure": {"cell": {"a": 5.542, "c": 11.294}, "sites": [["Cu", "4d", 0, 0.5, 0.25], ["Ga", "2a", 0, 0, 0], ["Al", "2b", 0, 0, 0.5], ["Se", "8i", 0.2481, 0.2481, 0.3728]], "relaxed_in": "r²SCAN", "starting_structure": "a calculated one from the Alexandria database"}, "values": {"host_band_gap_eV": 1.37, "stable_charges": [1, 0], "transition_levels": [{"charges": "+1/0", "above_valence_band_eV": 1.35, "below_conduction_band_eV": 0.02, "kind": "shallow donor"}]}, "ground_state": {"method": "r²SCAN", "program": "our DFT code", "energy_above_hull_meV_per_atom": 13, "magnetic_order": "none"}, "notes_on_the_results": {"notes": ["VASP then ran HSE06 on four of the defect's structures and on the perfect cell, with the atoms held. Those are the states that were stable in r²SCAN or might become so, and the hybrid hasn't tested any other charge. The valence-band top is the perfect cell's highest level, moved by r²SCAN's step from its k-point to the true top, and the gap of 1.4 eV is HSE06's by our DFT code.", "As the Fermi level rises through the gap, the defect's charge goes from +1 to 0. (+1/0) is shallow: no deeper state of its electron was found, and a hydrogen-like model with a calculated band mass of 0.14 free-electron masses binds it by roughly 0.018 eV. No negative state was found to be stable in the gap (though the crossing (+1/−1) lies only 0.21 eV inside the conduction band).", "Counting from the valence-band top, the study from r²SCAN's energies, in the same gap, has (+1/0) shallow, about 0.018 eV from the conduction-band bottom by a hydrogen-like model.", "At a charge of +1, it has 4 Se at 2.35 Å, where Al had 4 Se at 2.42 Å.", "The remaining notes are on the crystal's structure and ground state.", "Another structure of this formula, one from the Materials Project in space group I-4, lies 12 meV per atom below the crystal."], "on_the_method": {"known_error": "Twenty donors' levels were 0.13 eV from measured ones on average, but the eight deeper than 0.1 eV were 0.3 off and the worst 1.2."}}, "run_times": {"this_property": ["Our DFT code, r²SCAN single point (8 atoms, 75 k-points): 7 s on 4 vCPUs (AMD EPYC).", "Our DFT code, HSE06 single point with band energies (8 atoms, 5×5×5 k-mesh, bands at 1 k-point): 75 s on 16 vCPUs (AMD EPYC).", "Our DFT code, r²SCAN single point with band energies (8 atoms, 147 k-points, bands at 4 k-points): 8 s on 4 vCPUs (AMD EPYC).", "Our DFT code, r²SCAN DFPT Γ-point phonons, permittivity and Born charges with their ground state (8 atoms, 245 k-points, further k-points of its own for the field's response): 2.5 min on 16 vCPUs (Intel Xeon).", "pydefect, finite-size charge corrections, 13 runs: 2 s each on 4 vCPUs, summing to 26 s.", "Its runs, timed or not, include those on the perfect crystal, and the semilocal search for the defect's structures."]}}